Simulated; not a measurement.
{"title": "SiH₂* → Si* + H₂(g), bridging the two atoms of one dimer (Si and Si) on otherwise H-covered Si(001)-2×1", "sort": "elimination from an adsorbed fragment", "process": "epitaxy on Si from the vapour, or its doping, pretreatment or contamination", "equation": "SiH₂* → Si* + H₂(g)", "surface": "H-covered Si(001)-2×1: rows of dimers, eight to a cell. Each dangling bond bears H, except at the reacting site. The site is the two atoms of one dimer (Si and Si), which the group bridges. In the equation, * marks a group on the surface.", "series": [{"series": "elimination from an adsorbed fragment, as the cover of the other sites changes (reaction: SiH₂* → Si* + H₂(g); crystal: Si; face: (001)-2×1; bridging the two atoms of one dimer (Si and Si))", "what_changes": "the cover of the other sites", "here": "H"}, {"series": "elimination from an adsorbed fragment, as the reaction changes (crystal: Si; face: (001)-2×1; cover of the other sites: H; bridging the two atoms of one dimer (Si and Si))", "what_changes": "the reaction", "here": "SiH₂* → Si* + H₂(g)"}, {"series": "elimination from an adsorbed fragment, as the crystal changes (reaction: SiH₂* → Si* + H₂(g); face: (001)-2×1; cover of the other sites: H; site: the two atoms of one dimer, bridged)", "what_changes": "the crystal", "here": "Si, bridging the two atoms of one dimer (Si and Si)"}, {"series": "elimination from an adsorbed fragment, as the site changes (reaction: SiH₂* → Si* + H₂(g); crystal: Si; face: (001)-2×1; cover of the other sites: H)", "what_changes": "the site", "here": "bridging the two atoms of one dimer (Si and Si)"}, {"series": "elimination from an adsorbed fragment, as the top layers change (reaction: SiH₂* → Si* + H₂(g); crystal: Si; face: (001)-2×1; cover of the other sites: H; site: the two atoms of one dimer, bridged)", "what_changes": "the top layers", "here": "the crystal's own, bridging the two atoms of one dimer (Si and Si)"}], "method": {"slab": "The slab has 7 atomic layers, and was built at the bulk's r²SCAN+rVV10 lattice constants. Its lowest two layers are held, as is the underside's ending of H. The top's reconstruction and cover were chosen, and weren't tested against others. For this record DFT relaxed all but the 64 held atoms of the slab's 161 (Si₁₁₃H₄₈), in a periodic cell of 15.37 by 15.37 Å at 90° (2.36 nm²) that is 25 Å high.", "dft": "Plane-wave PAW DFT in our DFT code, with a cutoff of 510 eV (around which the plane waves fade out), the single k-point (0.25, 0.25), Gaussian smearing of 0.02 eV and a dipole correction. Each gas is one molecule in a box, at the same cutoff. Structures were converged on r²SCAN+rVV10's own forces, to 0.03 eV/Å unless a doubt says otherwise, by our optimiser, in which a learned potential only chooses the next point. Each energy is then a single point with a search for lower electronic states, magnetic ones included. The values in HSE06-D3(BJ), rev-vdW-DF2, RPBE and ωB97M-V are such single points on r²SCAN+rVV10's structures, and not those methods' own minima or saddles. RPBE has no dispersion term, so can put a state that dispersion binds, as it does a large adsorbed molecule, far too high.", "search": "Paths were searched with the potential PET-MAD (PET-MAD-S 1.6, learned from r²SCAN without spin), with D3(BJ) added. From 2 choices of reacting atoms it relaxed 112 poses with the bonds half made, tried to climb from 16 of them to saddles, and drove the bonds from 10 other starts, and found 25 paths, repeats included. 2 of the lowest paths were then tried in DFT. The record gives one that runs downhill from the gas if there is one, and otherwise the lowest, preferring those without side reactions. Each saddle has a negative curvature in DFT, and was followed down on both sides. A lower path, or another reaction altogether, may exist.", "clusters": "A value “on a cluster” is the slab's in HSE06-D3(BJ), plus the named method's less HSE06-D3(BJ)'s on H10Si5, which is cut from each structure around the reacting atoms, with H on its 8 cut bonds. A gas is its own cluster. Those runs are our DFT code's, all-electron and scalar-relativistic, with the functionals in x2c-TZVPPall with added diffuse functions, and with no counterpoise correction. CCSD(T) is on restricted Hartree–Fock orbitals, with a frozen core and frozen natural orbitals, in x2c-TZVPPall, and MP2 adds the step to x2c-QZVPPall with diffuse functions, without extrapolating. Whatever the cluster leaves out, such as most of a molecule's binding by dispersion, stays the hybrid's. As a test of the cut, the change from r²SCAN+rVV10 to HSE06-D3(BJ) in the barrier differs by 0.00 eV between cluster and slab, or 0% of that value.", "zero_point_terms": "They are harmonic, from the vibrations of 5 atoms at and around the reacting bonds, with all the others held. Each is for r²SCAN+rVV10's own states, and needn't suit a method whose value is between others.", "warnings": "The optimiser's points go through the program's interface for dynamics, which can warn of a trajectory's energy whenever the search jumps to an unrelated structure. A real change of electronic state at a given structure shows against its single point, and is then listed as a doubt."}, "known_errors": ["This sort of step hasn't been checked against measurements. Where 17 of our saddles' energies from the gas were set against experiments, mostly for small molecules on silicon and metals, r²SCAN+rVV10 was off by 0.38 eV on average (70% of their mean size), and too low in 16. On the same structures the error was 0.30 eV (55%) in rev-vdW-DF2, 0.28 eV (51%) in RPBE.", "In 94 random steps of this kind, a second search with two to four times the tries found a path more than 0.1 eV lower, or one with no barrier, in 6, where barriers averaged 1.0 eV. Six slower ones hadn't ended, and neither search can find a mechanism that wasn't among its routes.", "On our structures, mostly of non-metals, VASP's single points repeated 133 of r²SCAN+rVV10's barriers to 0.008 eV on average (1% of their mean size), and 159 reaction energies to 0.012 eV (1%). A finer k-mesh moved such values by under 0.01 eV on average (under 1%), and by 0.17 eV at most.", "Energies are electronic ones, extrapolated to no smearing, with no zero-point, thermal or entropy terms and no spin–orbit coupling. They hold for this slab and coverage, and the slab's size wasn't varied for this case."], "doubts": ["Some of these results are doubtful; see the notes after them."], "reacting_bonds": {"site_and_mechanism": "the group's H leaves with one of its own H atoms", "bonds_to_form": ["H161–H160"], "bonds_to_break": ["Si159–H161", "Si159–H160"]}, "outcome": "Two saddles were found on the path.", "values": [{"quantity": "barrier", "definition": "The energy of saddle 1 less that of the surface before the step. It's the path's largest rise from a minimum to a later saddle.", "eV": {"r²SCAN+rVV10": 1.91, "CCSD(T) on a cluster": 2.08, "HSE06-D3(BJ)": 1.94, "rev-vdW-DF2": 1.8, "RPBE": 1.84, "ωB97M-V on a cluster": 2.03}, "agreement": "The slab's 3 methods with dispersion span 0.14 eV, or 7% of r²SCAN+rVV10's value.", "zero_point_term_to_add_eV": {"r²SCAN+rVV10": -0.13}}, {"quantity": "reverse barrier, out of an earlier well", "definition": "The energy of saddle 1 less that of intermediate 1. It's the largest such rise on the way back from the path's end. Intermediate 1 comes before the step's own change is complete, and from the path's end back to it the largest rise is only 0.10 eV in r²SCAN+rVV10.", "eV": {"r²SCAN+rVV10": 1.19, "CCSD(T) on a cluster": 1.41, "HSE06-D3(BJ)": 1.3, "rev-vdW-DF2": 1.2, "RPBE": 1.2, "ωB97M-V on a cluster": 1.47}, "agreement": "The slab's 3 methods with dispersion span 0.11 eV, or 9% of r²SCAN+rVV10's value.", "zero_point_term_to_add_eV": {"r²SCAN+rVV10": -0.1}}, {"quantity": "reaction energy", "definition": "The energy of the products apart less that of the surface before the step. It's negative where the step releases energy. The surface after was relaxed from this path's end, and may not be in its lowest form.", "eV": {"r²SCAN+rVV10": 1.75, "CCSD(T) on a cluster": 1.63, "HSE06-D3(BJ)": 1.76, "rev-vdW-DF2": 1.45, "RPBE": 1.39, "ωB97M-V on a cluster": 1.69}, "agreement": "The slab's 3 methods with dispersion agree on the sign, and span 0.31 eV, or 18% of r²SCAN+rVV10's value. RPBE, without dispersion, has the same sign as r²SCAN+rVV10.", "zero_point_term_to_add_eV": {"r²SCAN+rVV10": -0.15}}, {"quantity": "reaction energy before anything leaves", "definition": "The energy of the path's end less that of the surface before the step.", "eV": {"r²SCAN+rVV10": 1.72, "CCSD(T) on a cluster": 1.6, "HSE06-D3(BJ)": 1.7, "rev-vdW-DF2": 1.42, "RPBE": 1.41, "ωB97M-V on a cluster": 1.65}, "agreement": "The slab's 3 methods with dispersion agree on the sign, and span 0.30 eV, or 17% of r²SCAN+rVV10's value. RPBE, without dispersion, has the same sign as r²SCAN+rVV10.", "zero_point_term_to_add_eV": {"r²SCAN+rVV10": -0.12}}, {"quantity": "desorption energy of what leaves", "definition": "The energy of the products apart less that of the path's end. It includes the surface's relaxation afterwards, and no barrier to it was searched for.", "eV": {"r²SCAN+rVV10": 0.03, "CCSD(T) on a cluster": 0.04, "HSE06-D3(BJ)": 0.06, "rev-vdW-DF2": 0.04, "RPBE": -0.02, "ωB97M-V on a cluster": 0.05}, "agreement": "The slab's 3 methods with dispersion agree on the sign, and span 0.03 eV.", "zero_point_term_to_add_eV": {"r²SCAN+rVV10": -0.03}}], "rate_constants": {"about": "log₁₀ of rates in s⁻¹ over one saddle at one site, by harmonic transition-state theory. Each takes its method's energies, and r²SCAN+rVV10's quantum vibrations of the atoms that the zero-point terms cover, with those under 50 cm⁻¹ raised to that. The spread is that of the methods with dispersion. It isn't the whole error, since tunnelling, other paths, anharmonic motion and the other atoms' entropy are left out. None is given where a barrier is too low for the theory, or from a molecule that the method binds by under 3kT. They haven't been checked against measurements, and aren't rates of growth or etching.", "tables": [{"of": "From the surface before the step over saddle 1.", "rates": [{"celsius": 400, "log10_per_second": {"r²SCAN+rVV10": 0.4, "CCSD(T) on a cluster": -0.8, "HSE06-D3(BJ)": 0.2, "rev-vdW-DF2": 1.3, "RPBE": 1.0, "ωB97M-V on a cluster": -0.5}, "spread_in_decades": 2.1}, {"celsius": 600, "log10_per_second": {"r²SCAN+rVV10": 3.6, "CCSD(T) on a cluster": 2.6, "HSE06-D3(BJ)": 3.4, "rev-vdW-DF2": 4.3, "RPBE": 4.0, "ωB97M-V on a cluster": 2.9}, "spread_in_decades": 1.7}, {"celsius": 800, "log10_per_second": {"r²SCAN+rVV10": 5.6, "CCSD(T) on a cluster": 4.8, "HSE06-D3(BJ)": 5.4, "rev-vdW-DF2": 6.1, "RPBE": 5.9, "ωB97M-V on a cluster": 5.0}, "spread_in_decades": 1.3}, {"celsius": 1000, "log10_per_second": {"r²SCAN+rVV10": 7.0, "CCSD(T) on a cluster": 6.3, "HSE06-D3(BJ)": 6.8, "rev-vdW-DF2": 7.4, "RPBE": 7.3, "ωB97M-V on a cluster": 6.5}, "spread_in_decades": 1.1}]}, {"of": "Backwards from intermediate 1 over saddle 1.", "rates": [{"celsius": 400, "log10_per_second": {"r²SCAN+rVV10": 5.7, "CCSD(T) on a cluster": 4.0, "HSE06-D3(BJ)": 4.8, "rev-vdW-DF2": 5.6, "RPBE": 5.6, "ωB97M-V on a cluster": 3.5}, "spread_in_decades": 2.2}, {"celsius": 600, "log10_per_second": {"r²SCAN+rVV10": 7.6, "CCSD(T) on a cluster": 6.4, "HSE06-D3(BJ)": 7.0, "rev-vdW-DF2": 7.6, "RPBE": 7.6, "ωB97M-V on a cluster": 6.0}, "spread_in_decades": 1.6}, {"celsius": 800, "log10_per_second": {"r²SCAN+rVV10": 8.9, "CCSD(T) on a cluster": 7.9, "HSE06-D3(BJ)": 8.4, "rev-vdW-DF2": 8.8, "RPBE": 8.9, "ωB97M-V on a cluster": 7.6}, "spread_in_decades": 1.3}, {"celsius": 1000, "log10_per_second": {"r²SCAN+rVV10": 9.8, "CCSD(T) on a cluster": 8.9, "HSE06-D3(BJ)": 9.3, "rev-vdW-DF2": 9.7, "RPBE": 9.7, "ωB97M-V on a cluster": 8.6}, "spread_in_decades": 1.2}]}]}, "notes": ["Where two minima follow each other on the path, the saddle between them wasn't located. They can differ in conformation or in bonding."], "states": {"about": "All of these are r²SCAN+rVV10's, unless a key names another method. An atom's number is its place in the cell, and a bonded neighbour is any atom within about 1.3 times the sum of the covalent radii, which at a saddle can be a mere contact. Energies count from the surface before the step, with any arriving gas far away. An imaginary wavenumber is from DFT's curvature along a direction that the optimiser's model gave, so its size is a lower limit. Stiff vibrations are the harmonic ones above 1300 cm⁻¹, of the atoms around the reacting bonds alone. Bader's charges are left out where their basins were doubtful, and on a slab with covalent bonds between like atoms, where their signs can mislead. Löwdin's are on another scale, and are too positive by the electrons that their orbitals miss, as their mean shows. A slab's gap and edges are those of the whole thin slab at its k-points, surface states and underside included, so they aren't the material's own. Those points omit Γ, so they can overstate even the slab's gap, and serve only to compare states. Where a molecule has no bound empty level, its LUMO is a state of its box. The dipole is the whole cell's, and is positive where its positive end is on top.", "in_order": [{"state": "the surface before the step", "is": "a minimum", "energy_eV": 0.0, "lengths_Å": {"H161–H160": 2.47, "Si159–H161": 1.48, "Si159–H160": 1.48}, "stiff_vibrations_per_cm": [2189, 2216], "bonded_neighbours_Å": {"Si159": "H161 1.48, H160 1.48, Si12 2.32, Si11 2.32", "H160": "Si159 1.48", "H161": "Si159 1.48"}, "loewdin_charges_e": {"Si159": 0.33, "H160": -0.04, "H161": -0.04, "mean of all atoms": 0.04}, "gap_eV": {"r²SCAN+rVV10": 1.88, "HSE06-D3(BJ)": 2.3}, "band_edges_from_the_vacuum_eV": {"r²SCAN+rVV10": {"highest_filled": -5.22, "lowest_empty": -3.34}, "HSE06-D3(BJ)": {"highest_filled": -5.44, "lowest_empty": -3.14}}, "dipole_e_Å": 0.28}, {"state": "the path's start", "is": "a minimum", "energy_eV": 0.0, "lengths_Å": {"H161–H160": 2.46, "Si159–H161": 1.48, "Si159–H160": 1.49}}, {"state": "saddle 1", "is": "a saddle", "energy_eV": 1.91, "lengths_Å": {"H161–H160": 1.16, "Si159–H161": 1.55, "Si159–H160": 1.64}, "angles_deg": {"Si159–H161–H160": 73, "Si159–H160–H161": 65}, "imaginary_wavenumber_per_cm": 1046, "stiff_vibrations_per_cm": [1686, 1924], "bonded_neighbours_Å": {"Si159": "H161 1.55, H160 1.64, Si11 2.35, Si12 2.35", "H160": "Si159 1.64", "H161": "Si159 1.55"}, "loewdin_charges_e": {"Si159": 0.06, "H160": 0.1, "H161": 0.07, "mean of all atoms": 0.04}, "gap_eV": {"r²SCAN+rVV10": 1.85, "HSE06-D3(BJ)": 2.26}, "dipole_e_Å": 0.28}, {"state": "intermediate 1", "is": "a minimum", "energy_eV": 0.72, "lengths_Å": {"H161–H160": 2.27, "Si159–H161": 1.52, "Si159–H160": 1.78}, "stiff_vibrations_per_cm": [1572, 2011], "bonded_neighbours_Å": {"Si159": "H161 1.52, H160 1.78, Si12 2.37, Si11 2.67", "H160": "Si11 1.61, Si159 1.78", "H161": "Si159 1.52"}, "loewdin_charges_e": {"Si159": 0.09, "H160": -0.02, "H161": -0.07, "mean of all atoms": 0.04}, "gap_eV": {"r²SCAN+rVV10": 1.79, "HSE06-D3(BJ)": 2.22}, "dipole_e_Å": 0.11, "other_bonds_since_the_reactants": "Si11–H160 formed"}, {"state": "intermediate 2", "is": "a minimum", "energy_eV": 1.79, "lengths_Å": {"H161–H160": 0.83, "Si159–H161": 1.77, "Si159–H160": 1.85}}, {"state": "saddle 2", "is": "a saddle", "energy_eV": 1.82, "lengths_Å": {"H161–H160": 0.77, "Si159–H161": 2.16, "Si159–H160": 2.26}, "angles_deg": {"Si159–H161–H160": 87, "Si159–H160–H161": 73}, "imaginary_wavenumber_per_cm": 179, "stiff_vibrations_per_cm": [3997], "bonded_neighbours_Å": {"Si159": "Si12 2.34, Si11 2.35", "H160": "H161 0.77", "H161": "H160 0.77"}, "loewdin_charges_e": {"Si159": 0.11, "H160": 0.09, "H161": 0.08, "mean of all atoms": 0.04}, "gap_eV": {"r²SCAN+rVV10": 1.14, "HSE06-D3(BJ)": 1.58}, "dipole_e_Å": 0.33}, {"state": "the path's end", "is": "a minimum", "energy_eV": 1.72, "lengths_Å": {"H161–H160": 0.74, "Si159–H161": 3.6, "Si159–H160": 3.47}, "stiff_vibrations_per_cm": [4399], "bonded_neighbours_Å": {"Si159": "Si12 2.29, Si11 2.29", "H160": "H161 0.74", "H161": "H160 0.74"}, "loewdin_charges_e": {"Si159": 0.09, "H160": 0.03, "H161": 0.05, "mean of all atoms": 0.04}, "gap_eV": {"r²SCAN+rVV10": 1.06, "HSE06-D3(BJ)": 1.47}, "dipole_e_Å": 0.19}, {"state": "the surface after the step", "is": "a minimum", "bonded_neighbours_Å": {"Si159": "Si11 2.29, Si12 2.29"}, "loewdin_charges_e": {"Si159": 0.08, "mean of all atoms": 0.04}, "gap_eV": {"r²SCAN+rVV10": 1.06, "HSE06-D3(BJ)": 1.47}, "band_edges_from_the_vacuum_eV": {"r²SCAN+rVV10": {"highest_filled": -5.04, "lowest_empty": -3.98}, "HSE06-D3(BJ)": {"highest_filled": -5.21, "lowest_empty": -3.75}}, "dipole_e_Å": 0.17}, {"state": "the leaving gas", "is": "a molecule of H₂", "lengths_Å": {"H161–H160": 0.74}, "stiff_vibrations_per_cm": [4431], "bonded_neighbours_Å": {"H160": "H161 0.74", "H161": "H160 0.74"}, "loewdin_charges_e": {"H160": 0.04, "H161": 0.04, "mean of all atoms": 0.04}, "homo_lumo_gap_eV": {"r²SCAN+rVV10": 10.91, "HSE06-D3(BJ)": 11.49}}]}, "structures": {"about": "Positions in Å of the reacting groups and the atoms that hold them, with the vacuum along +z. The slab is periodic in its plane, so two bonded atoms may be printed a cell apart. The minima and saddles are r²SCAN+rVV10's.", "the path's start": "Si11 8.39 7.69 14.90; Si12 10.83 7.69 14.90; Si159 9.61 7.72 16.88; H160 9.61 8.97 17.68; H161 9.61 6.50 17.73", "saddle 1": "Si11 8.41 7.69 14.91; Si12 10.81 7.69 14.91; Si159 9.61 7.41 16.91; H160 9.60 9.02 16.64; H161 9.61 8.71 17.76", "saddle 2": "Si11 8.39 7.69 14.93; Si12 10.83 7.69 14.93; Si159 9.61 7.09 16.84; H160 9.55 9.28 17.40; H161 9.63 8.88 18.06", "the path's end": "Si11 8.31 7.69 14.99; Si12 10.91 7.69 15.00; Si159 9.61 6.73 16.62; H160 9.60 9.84 18.15; H161 9.68 9.57 18.83"}, "notes_on_the_results": {"doubts": ["Intermediate 2 lies 1.06 eV above intermediate 1. No path up to it was converged, so a higher saddle may lie there."]}, "run_times": ["relaxations with the learned potential PET-MAD and D3(BJ) (161 atoms): 24 s on 8 vCPUs (AMD EPYC).", "search for the step's paths with the learned potential PET-MAD and D3(BJ) (161 atoms): 2,225 s on 16 vCPUs (Intel Xeon).", "r²SCAN+rVV10 relaxation in our DFT code, with the learned potential PET-MAD choosing the steps, 2 runs (159 to 161 atoms): 70 to 103 s each on 16 vCPUs (AMD EPYC, Intel Xeon).", "r²SCAN+rVV10 single point in our DFT code, with a search for lower electronic states, 9 runs (159 to 161 atoms): 83 to 920 s each on 16 vCPUs (AMD EPYC, Intel Xeon).", "r²SCAN+rVV10 search for saddles and their ends in our DFT code, with the learned potential PET-MAD choosing the steps (161 atoms): 2,631 s on 16 vCPUs (AMD EPYC).", "r²SCAN+rVV10 relaxation of a molecule in our DFT code, with the learned potential PET-MAD choosing the steps (2 atoms): 23 s on 8 vCPUs (AMD EPYC).", "r²SCAN+rVV10 single point of a molecule in our DFT code, with a search for lower electronic states (2 atoms): 24 s on 8 vCPUs (AMD EPYC).", "rev-vdW-DF2 single point of a molecule in our DFT code, with a search for lower electronic states (2 atoms): 18 s on 8 vCPUs (AMD EPYC).", "RPBE single point of a molecule in our DFT code, with a search for lower electronic states (2 atoms): 9 s on 8 vCPUs (AMD EPYC).", "HSE06-D3(BJ) single point of a molecule in our DFT code, with a search for lower electronic states (2 atoms): 16 s on 8 vCPUs (AMD EPYC).", "rev-vdW-DF2 single point in our DFT code, with a search for lower electronic states, 2 runs (161 atoms): 87 to 94 s each on 16 vCPUs (AMD EPYC).", "RPBE single point in our DFT code, with a search for lower electronic states, 2 runs (161 atoms): 45 to 68 s each on 16 vCPUs (AMD EPYC).", "HSE06-D3(BJ) single point in our DFT code, with a search for lower electronic states, 2 runs (161 atoms): 22 to 24 s each on one H200.", "rev-vdW-DF2 single points on 4 structures in our DFT code, with a search for lower electronic states (161 atoms): 309 s on 16 vCPUs (AMD EPYC).", "RPBE single points on 4 structures in our DFT code, with a search for lower electronic states (161 atoms): 431 s on 16 vCPUs (AMD EPYC).", "HSE06-D3(BJ) single points on 4 structures in our DFT code, with a search for lower electronic states (161 atoms): 76 s on one H200.", "r²SCAN+rVV10 force constants by finite differences in our DFT code, 6 runs (159 to 161 atoms): 235 to 467 s each on 16 vCPUs (AMD EPYC).", "r²SCAN+rVV10 force constants by finite differences in our DFT code (2 atoms): 40 s on 8 vCPUs (AMD EPYC).", "ωB97M-V single point in our DFT code, with a search for lower electronic states (161 atoms): 70 s on one H200.", "single points of a molecule or a capped cluster in HSE06-D3(BJ), ωB97M-V, r²SCAN+rVV10, in a triple-zeta basis, in our DFT code, 7 runs (2 to 15 atoms): 4 to 19 s each on 8 vCPUs (AMD EPYC, Intel Xeon).", "CCSD(T) of a molecule or a capped cluster in a triple-zeta basis, with MP2 in a quadruple-zeta one, in our DFT code, 7 runs (2 to 15 atoms): 7 to 141 s each on 8 vCPUs (AMD EPYC, Intel Xeon)."]}